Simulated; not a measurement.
{"formula": "AgInP2Se6", "space_group": "P-31c", "property": "point defect", "of": {"defect": "Cl on Se's site"}, "method": {"name": "HSE06 supercell at one k-point, with the atoms held where r²SCAN+rVV10 left them after a search in PBEsol, and corrected for its size", "program": "VASP 6.6.1, with our DFT code for the band gap and the permittivities, and pydefect 0.10.1 for the correction"}, "notes": ["Charges from +3 to −1 were calculated, in a supercell of 60 atoms whose images lie 11.2 Å apart. There, at one mean-value k-point, away from Γ, VASP relaxed 16 defect structures with PBEsol, and then, with r²SCAN+rVV10, the best at each charge that the defect held. A relaxation stops, often at its first step in the second functional, once it is predicted to gain under 4 meV more in the first or 8 meV in the second, and that gain is counted. One that runs out of steps may have up to 50 meV left. The size correction (after Kumagai and Oba) uses a static permittivity of 6.7 to 16.1 by axis.", "Only the nearest neighbours are listed, so longer bonds may be left out.", "The remaining notes are on the crystal's structure and ground state.", "r²SCAN+rVV10 puts Cu's and Ag's filled d levels too high, so such a compound's gap is typically 0.6 to 1.1 eV too narrow, and can close."], "caution": "Some of these results are doubtful; see the notes after them.", "values": {"host_band_gap_eV": 1.45, "stable_charges": [1, -1], "transition_levels": [{"charges": "+1/-1", "above_valence_band_eV": 0.92, "below_conduction_band_eV": 0.52}]}, "structure": {"cell": {"a": 6.492, "c": 13.416}, "sites": [["Ag", "2c", "1/3", "2/3", 0.25], ["In", "2a", 0, 0, 0.25], ["P", "4f", "1/3", "2/3", 0.6656], ["Se", "12i", 0.0159, 0.3373, 0.6183]], "relaxed_in": "r²SCAN+rVV10", "starting_structure": "a measured one from the Crystallography Open Database"}, "ground_state": {"method": "r²SCAN+rVV10", "program": "our DFT code", "energy_above_hull_meV_per_atom": 0, "magnetic_order": "none"}, "notes_on_the_results": {"notes": ["VASP then ran HSE06 on four of the defect's structures and on the perfect cell, with the atoms held. Those are the states that were stable in r²SCAN or might become so, and the hybrid hasn't tested any other charge. The valence-band top is the perfect cell's highest level, moved by r²SCAN's step from its k-point to the true top, and the gap of 1.4 eV is HSE06's by our DFT code.", "As the Fermi level rises through the gap, the defect's charge goes from +1 to −1. (+1/−1) lies 0.92 eV above the valence-band top and 0.52 eV below the conduction-band bottom. It takes more than one electron at once (negative U), and there the charge 0 lies 0.18 eV higher.", "Counting from the valence-band top, the study from r²SCAN+rVV10's energies, in the same gap, has (+1/−1) at 0.85 eV.", "At a charge of +1, it has 1 P at 2.07 Å, where Se had 1 P at 2.19 Å, and lies 0.3 Å off the site. At a charge of −1, it has 1 In at 2.44 Å and 1 P at 2.96 Å, where Se had 1 P at 2.19 Å, and lies 0.7 Å off the site, and one Ag atom has moved 0.9 Å off its site.", "Not every starting structure settled in the search for a distortion that traps an electron at a charge of +1, so a lower state at a charge of 0 may have been missed."], "on_the_method": {"known_error": "Twenty donors' levels were 0.13 eV from measured ones on average, but the eight deeper than 0.1 eV were 0.3 off and the worst 1.2."}}, "run_times": {"this_property": ["Our DFT code, r²SCAN single point, 2 runs (20 atoms): 15 s (32 k-points) and 25 s (108 k-points) on 4 vCPUs (AMD EPYC).", "Our DFT code, r²SCAN single point with band energies, 5 runs (20 atoms, 75 k-points): from 8 s (bands at 15 k-points) to 16 s (bands at 55 k-points) on 16 vCPUs (AMD EPYC), summing to 51 s.", "Our DFT code, HSE06 single point with band energies (20 atoms, 48 k-points, bands at 2 k-points): 2.8 min on 32 vCPUs (AMD EPYC).", "Our DFT code, HSE06 single point (20 atoms, 48 k-points): 3.5 min on 16 vCPUs (AMD EPYC).", "Our DFT code, r²SCAN single point with band energies (20 atoms, 48 k-points, bands at 4 k-points): 24 s on 4 vCPUs (AMD EPYC).", "Our DFT code, r²SCAN DFPT Γ-point phonons, permittivity and Born charges with their ground state (20 atoms, 75 k-points, further k-points of its own for the field's response): 3.4 min on 16 vCPUs (AMD EPYC).", "pydefect, finite-size charge corrections, 29 runs: 2 to 5 s each on 4 vCPUs (AMD EPYC), summing to 81 s.", "Its runs, timed or not, include those on the perfect crystal, and the semilocal search for the defect's structures."]}}